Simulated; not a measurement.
{"formula": "Bi4MgO8", "space_group": "P1", "property": "refractive index and optical absorption", "method": {"name": "r²SCAN by independent particles, moved to HSE06's gap, without excitons, local fields, phonons or spin–orbit coupling", "program": "dft", "known_error": "In our tests on 54 crystals with direct gaps over 1.2 eV, it missed the refractive index measured below the gap by 3% on average, while Abbe numbers were about a quarter too high, and absorption near the edge was often only half the measured."}, "notes": ["If p, d or f levels of Bi form a band edge, spin–orbit coupling mixes them, which can brighten a weak or forbidden transition, though not one that parity forbids, and can shrink the spread between polarisations.", "The onsets share the error of HSE06's gap. In our tests on 150 semiconductors to which it gave 1 to 4 eV, HSE06 missed the measured gap by 0.3 eV on average, and was up to about 1 eV too narrow in ionic ones.", "Coordinates of k are in the reciprocal axes of the conventional cell.", "The remaining notes are on the crystal's structure and ground state.", "The gap in r²SCAN is typically 20 to 30% too narrow, by our tests."], "caution": "The crystal's structure or ground state is in some doubt; see the notes after the results.", "structure": {"cell": {"a": 5.727, "b": 6.18, "c": 6.468, "alpha": 107.2, "beta": 89.02, "gamma": 111.44}, "sites": [["Bi", "1a", 0, 0, 0], ["Bi", "1a", 0.2276, 0.4653, 0.6686], ["Bi", "1a", 0.4481, 0.9224, 0.2748], ["Bi", "1a", 0.7854, 0.5751, 0.418], ["Mg", "1a", 0.6563, 0.3473, 0.9085], ["O", "1a", 0.2316, 0.7715, 0.9631], ["O", "1a", 0.1725, 0.678, 0.4337], ["O", "1a", 0.2148, 0.144, 0.3088], ["O", "1a", 0.2825, 0.2472, 0.8786], ["O", "1a", 0.7888, 0.8629, 0.7025], ["O", "1a", 0.7382, 0.7039, 0.0953], ["O", "1a", 0.8313, 0.3641, 0.6438], ["O", "1a", 0.7713, 0.2083, 0.1083]], "relaxed_in": "r²SCAN", "starting_structure": "a calculated one from the Materials Project"}, "values": {"refractive_index_at_long_wavelengths": 2.37, "electronic_permittivity": 5.62, "refractive_index_at_589_nm": 2.7, "refractive_index_at_589_nm_by_polarisation": {"at 19° from a": 2.48, "at 15° from b": 2.66, "at 30° from c": 2.95}, "birefringence_at_long_wavelengths": 0.186, "birefringence_at_589_nm": 0.477, "abbe_number": null, "onset_of_direct_absorption_at_1_per_μm_eV": 2.16, "onset_above_band_gap_eV": 0.06, "onset_of_direct_absorption_at_10_per_μm_eV": 2.51, "direct_absorption_at_589_nm_per_μm": 0, "efficiency_of_an_ideal_solar_cell_0.5_μm_thick_by_direct_absorption_percent": 18.6}, "ground_state": {"method": "r²SCAN", "program": "dft", "energy_above_hull_meV_per_atom": 101, "magnetic_order": "none"}, "notes_on_the_results": {"notes": ["Every transition is moved up by 0.59 eV, which makes the least direct gap 2.13 eV, as in HSE06. The band gap in HSE06 is 2.10 eV, and without phonons nothing is absorbed between the two.", "The transition across r²SCAN's least direct gap, at the zone-boundary point k = (0, 0, 0.5), is weak: its Kane energy 2|p|²/m is 0.11 eV, as a mean over polarisations. The first transition at that point whose mean Kane energy is 1 eV or more lies 0.62 eV higher.", "Some polarisation reaches 1 per μm at 2.15 eV, and at 2.23 eV all of them do, a spread of 0.09 eV. The first polarisation lies at 51° from c and the last at 25° from a, 78° apart.", "Up to 9 eV, the mean ε₂, smoothed by 0.1 eV, has peaks of 3.4 at 3.0 eV and 7.1 at 6.8 eV.", "The mean index rises by 0.3123 from 656 to 486 nm, for an Abbe number of 5.5, which doesn't count, since the crystal absorbs at or near those wavelengths.", "Sunlight (AM1.5G) offers 12.4 mA/cm² above the band gap of 2.10 eV, of which a film 500 nm thick on a mirror, with no reflection at its front, absorbs 11.2. With only the radiative loss of a perfect absorber with that gap, a film's efficiency would be 18.6%.", "Spin–orbit coupling, which is left out, narrows the band gap by 0.07 eV, but hardly changes the least direct one. The absorption at 589 nm could then be much stronger.", "The remaining notes are on the crystal's structure and ground state.", "The crystal's relaxation moved far from the starting structure.", "Another structure of this formula, one from the Materials Project in space group P-1, lies 12 meV per atom below the crystal."]}, "run_times": {"this_property": ["HSE06 single point with band energies (13 atoms, 48 k-points, bands at 7 k-points): 43 s on 16 vCPUs (AMD EPYC).", "r²SCAN single point with independent-particle optics, 2 runs (13 atoms, 100 k-points): 36 s (1 k-point for the optics, 20 empty bands) and 6.0 min (43 empty bands, k·p interpolation between the k-points) on 4 vCPUs (AMD EPYC).", "Together these used 38 vCPU-minutes."]}}